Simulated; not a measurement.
{"series": "H on the dangling bonds in a stack of SiO₂ on strained Si₀.₇₅Ge₀.₂₅(110)", "what_changes": "the site", "about": "These values are gathered from the members' own records, and the series may have further members that aren't given here. A pair of members is compared in the methods that have both. The methods disagree on it if two put it in opposite orders, each by more than any stated margin, and it's otherwise too close to tell if one is within that margin. Signs are counted likewise. A percentage is null where the mean size is within the margin. Agreement between methods doesn't show that they're right.", "quantities": [{"quantity": "the binding energy against the free atoms or radicals, in eV, with the Fermi level at mid-gap in Si₀.₇₅Ge₀.₂₅", "methods_and_checks": ["Plane-wave PAW DFT, with waves that fade out about a cutoff of 510 eV and end at 561, the one k-point (¼, ¼, ¼) and 0.01 eV of Gaussian smearing. The meta-GGA r²SCAN and the screened hybrid HSE06 each relaxed all the atoms, at a fixed lattice. The learned potential PET-MAD proposed the forms. Each defect is in its lowest held charge, and a group such as OH is whole unless a note says otherwise. A layer's band edges are calculated apart, in the same functional on a k-mesh, and lined up by the potential at its inner atoms. They are the bulk material's, and lack a thin layer's confinement, though a monolayer's are those of the lone sheet. A crystal's have r²SCAN's shift from spin–orbit coupling, which nothing else has, and a glass's lie in the tails of its bands. Against 10 measured activation energies of H₂'s reaction with dangling bonds and of the H's loss, with zero-point terms, HSE06 was 0.35 eV off on average (16% of their size). That missed our marks, but beat predicting no change between like cases. The others' mean misses were: HISS 0.36 eV (17%), r²SCAN 0.39 eV (18%). At the Si and Ge of a channel, its barriers counted from H₂ in the gas were on average 0.33 eV too low (21%), and its energies to free an H atom 0.48 eV too high (18%). Some of the measured barriers count from H₂ dissolved in the oxide, which could move that first error by 0.1 eV (6%) either way. Those are all in Si, SiGe, SiC or SiO₂, and no other material's, passivant's or step's energy was checked. r²SCAN's anharmonic X–H stretches were on average 2.6% from 12 measured ones, some of them on free surfaces. That failed our check, as it did no better between like cases than predicting no change. Against 10 measured levels of dangling bonds at Si and SiC under SiO₂, HSE06 was 0.58 eV off on average (28% of the gap). That failed our check, as it did no better between like cases than predicting no change. On Si its +1/0 levels were on average 0.31 eV too low (28%), and its 0/−1 levels 0.13 eV too high (12%). On SiC those of a C adatom over a second-layer C, which may not be the measured centre, were 2.01 eV too high (62%). Against 46 measured levels of main-group defects in bulk crystals, placed in the middle of such stacks' channels, HSE06 gave a value for 43, and was 0.13 eV off on average (7% of the gap). That missed our marks, but beat predicting no change between like cases. Against 24 measured levels of transition metals placed likewise, HSE06 was 0.18 eV off on average (13% of the gap). That passed our check. Against 9 measured levels in insulators, which are less surely assigned, HSE06 gave a value for 7, and was 0.54 eV off on average (8% of the insulator's calculated gap), mostly too low. That missed our marks, but beat predicting no change between like cases. Against 36 measured valence offsets at insulators, HSE06 was 0.73 eV off on average (36% of their size), mostly too low. That missed our marks, but beat predicting no change between like cases. HSE06's isotropic hyperfine couplings were a median of 22% from 9 measured ones. That missed our marks, but beat predicting no change between like cases."], "members": [{"member": "a dangling bond on O, backed by one Si, at H129, 5.8 Å into the amorphous SiO₂ from interface 1, strained Si₀.₇₅Ge₀.₂₅(110) under SiO₂", "note": "At mid-gap HSE06 has the charge −1 when bare, and 0 with the passivant.", "HSE06": 4.33, "HISS": 4.47, "r²SCAN": 4.22}, {"member": "a dangling bond on Si, backed by three O, at H127, 4.3 Å into the amorphous SiO₂ from interface 2, strained Si₀.₇₅Ge₀.₂₅(110) under SiO₂", "note": "At mid-gap HSE06 has the charge +1 when bare, and 0 with the passivant. Bare: In r²SCAN the search found a lower electronic state for charge −1, whose energy is given without a relaxation of its own.", "HSE06": 4.12, "HISS": 4.11, "r²SCAN": 4.24}, {"member": "a dangling bond on Si, backed by three Si (a centre of the Pb family), at H121, 1.0 Å into the Si₀.₇₅Ge₀.₂₅ from interface 1, strained Si₀.₇₅Ge₀.₂₅(110) under SiO₂", "HSE06": 3.43, "HISS": 3.49, "r²SCAN": 3.44}, {"member": "a dangling bond on Si, backed by three Si (a centre of the Pb family), at H124, 0.8 Å into the Si₀.₇₅Ge₀.₂₅ from interface 2, strained Si₀.₇₅Ge₀.₂₅(110) under SiO₂", "HSE06": 3.35, "HISS": 3.42, "r²SCAN": 3.37}, {"member": "a dangling bond on Si, backed by two O and one Si, at H123, 1.4 Å into the amorphous SiO₂ from interface 1, strained Si₀.₇₅Ge₀.₂₅(110) under SiO₂", "HSE06": 3.8, "HISS": 3.88, "r²SCAN": 3.82}, {"member": "a dangling bond on Si, backed by two Si and one Ge, at H125, 0.9 Å into the Si₀.₇₅Ge₀.₂₅ from interface 2, strained Si₀.₇₅Ge₀.₂₅(110) under SiO₂", "HSE06": 3.31, "HISS": 3.39, "r²SCAN": 3.34}], "agreement": {"margin": 0.05, "all methods": {"on_each_member's_sign": {"agree": 6, "disagree": 0}, "on_each_pair's_order": {"agree": 13, "disagree": 0, "too_close_to_tell": 2}}, "HISS against HSE06": {"on_each_member's_sign": {"agree": 6, "disagree": 0}, "on_each_pair's_order": {"agree": 14, "disagree": 0, "too_close_to_tell": 1}, "mean_difference": 0.07, "mean_absolute_difference_as_percent_of_the_mean_size": 2.0, "mean_absolute_difference_in_changes_between_members_as_percent_of_their_mean_size": 10.5}, "r²SCAN against HSE06": {"on_each_member's_sign": {"agree": 6, "disagree": 0}, "on_each_pair's_order": {"agree": 13, "disagree": 0, "too_close_to_tell": 2}, "mean_difference": 0.015, "mean_absolute_difference_as_percent_of_the_mean_size": 1.4, "mean_absolute_difference_in_changes_between_members_as_percent_of_their_mean_size": 15.6}}}, {"quantity": "the energy that passivation takes up, in eV, with atoms exchanged with their elements and the Fermi level at mid-gap in Si₀.₇₅Ge₀.₂₅", "methods_and_checks": ["Plane-wave PAW DFT, with waves that fade out about a cutoff of 510 eV and end at 561, the one k-point (¼, ¼, ¼) and 0.01 eV of Gaussian smearing. The meta-GGA r²SCAN and the screened hybrid HSE06 each relaxed all the atoms, at a fixed lattice. The learned potential PET-MAD proposed the forms. Each defect is in its lowest held charge, and a group such as OH is whole unless a note says otherwise. A layer's band edges are calculated apart, in the same functional on a k-mesh, and lined up by the potential at its inner atoms. They are the bulk material's, and lack a thin layer's confinement, though a monolayer's are those of the lone sheet. A crystal's have r²SCAN's shift from spin–orbit coupling, which nothing else has, and a glass's lie in the tails of its bands. Against 10 measured activation energies of H₂'s reaction with dangling bonds and of the H's loss, with zero-point terms, HSE06 was 0.35 eV off on average (16% of their size). That missed our marks, but beat predicting no change between like cases. The others' mean misses were: HISS 0.36 eV (17%), r²SCAN 0.39 eV (18%). At the Si and Ge of a channel, its barriers counted from H₂ in the gas were on average 0.33 eV too low (21%), and its energies to free an H atom 0.48 eV too high (18%). Some of the measured barriers count from H₂ dissolved in the oxide, which could move that first error by 0.1 eV (6%) either way. Those are all in Si, SiGe, SiC or SiO₂, and no other material's, passivant's or step's energy was checked. r²SCAN's anharmonic X–H stretches were on average 2.6% from 12 measured ones, some of them on free surfaces. That failed our check, as it did no better between like cases than predicting no change. Against 10 measured levels of dangling bonds at Si and SiC under SiO₂, HSE06 was 0.58 eV off on average (28% of the gap). That failed our check, as it did no better between like cases than predicting no change. On Si its +1/0 levels were on average 0.31 eV too low (28%), and its 0/−1 levels 0.13 eV too high (12%). On SiC those of a C adatom over a second-layer C, which may not be the measured centre, were 2.01 eV too high (62%). Against 46 measured levels of main-group defects in bulk crystals, placed in the middle of such stacks' channels, HSE06 gave a value for 43, and was 0.13 eV off on average (7% of the gap). That missed our marks, but beat predicting no change between like cases. Against 24 measured levels of transition metals placed likewise, HSE06 was 0.18 eV off on average (13% of the gap). That passed our check. Against 9 measured levels in insulators, which are less surely assigned, HSE06 gave a value for 7, and was 0.54 eV off on average (8% of the insulator's calculated gap), mostly too low. That missed our marks, but beat predicting no change between like cases. Against 36 measured valence offsets at insulators, HSE06 was 0.73 eV off on average (36% of their size), mostly too low. That missed our marks, but beat predicting no change between like cases. HSE06's isotropic hyperfine couplings were a median of 22% from 9 measured ones. That missed our marks, but beat predicting no change between like cases."], "members": [{"member": "a dangling bond on O, backed by one Si, at H129, 5.8 Å into the amorphous SiO₂ from interface 1, strained Si₀.₇₅Ge₀.₂₅(110) under SiO₂", "note": "At mid-gap HSE06 has the charge −1 when bare, and 0 with the passivant.", "HSE06": -2.06, "HISS": -2.21, "r²SCAN": -1.88}, {"member": "a dangling bond on Si, backed by three O, at H127, 4.3 Å into the amorphous SiO₂ from interface 2, strained Si₀.₇₅Ge₀.₂₅(110) under SiO₂", "note": "At mid-gap HSE06 has the charge +1 when bare, and 0 with the passivant. Bare: In r²SCAN the search found a lower electronic state for charge −1, whose energy is given without a relaxation of its own.", "HSE06": -1.86, "HISS": -1.85, "r²SCAN": -1.9}, {"member": "a dangling bond on Si, backed by three Si (a centre of the Pb family), at H121, 1.0 Å into the Si₀.₇₅Ge₀.₂₅ from interface 1, strained Si₀.₇₅Ge₀.₂₅(110) under SiO₂", "HSE06": -1.17, "HISS": -1.23, "r²SCAN": -1.11}, {"member": "a dangling bond on Si, backed by three Si (a centre of the Pb family), at H124, 0.8 Å into the Si₀.₇₅Ge₀.₂₅ from interface 2, strained Si₀.₇₅Ge₀.₂₅(110) under SiO₂", "HSE06": -1.08, "HISS": -1.16, "r²SCAN": -1.03}, {"member": "a dangling bond on Si, backed by two O and one Si, at H123, 1.4 Å into the amorphous SiO₂ from interface 1, strained Si₀.₇₅Ge₀.₂₅(110) under SiO₂", "HSE06": -1.53, "HISS": -1.62, "r²SCAN": -1.48}, {"member": "a dangling bond on Si, backed by two Si and one Ge, at H125, 0.9 Å into the Si₀.₇₅Ge₀.₂₅ from interface 2, strained Si₀.₇₅Ge₀.₂₅(110) under SiO₂", "HSE06": -1.05, "HISS": -1.12, "r²SCAN": -1.0}], "agreement": {"margin": 0.05, "all methods": {"on_each_member's_sign": {"agree": 6, "disagree": 0}, "on_each_pair's_order": {"agree": 13, "disagree": 0, "too_close_to_tell": 2}}, "HISS against HSE06": {"on_each_member's_sign": {"agree": 6, "disagree": 0}, "on_each_pair's_order": {"agree": 14, "disagree": 0, "too_close_to_tell": 1}, "mean_difference": -0.0733, "mean_absolute_difference_as_percent_of_the_mean_size": 5.3, "mean_absolute_difference_in_changes_between_members_as_percent_of_their_mean_size": 11.6}, "r²SCAN against HSE06": {"on_each_member's_sign": {"agree": 6, "disagree": 0}, "on_each_pair's_order": {"agree": 13, "disagree": 0, "too_close_to_tell": 2}, "mean_difference": 0.0583, "mean_absolute_difference_as_percent_of_the_mean_size": 4.9, "mean_absolute_difference_in_changes_between_members_as_percent_of_their_mean_size": 14.6}}}]}